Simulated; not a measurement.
{"series": "on bare Ru(0001): a precursor of Si dissociates at its bond to H", "what_changes": "the rest of the precursor", "about": "These values are gathered from the members' own records, and the series may have further members that aren't given here. A pair of members is compared in the methods that have both. The methods disagree on it if two put it in opposite orders, each by more than any stated margin, and it's otherwise too close to tell if one is within that margin. Signs are counted likewise. A percentage is null where the mean size is within the margin. Agreement between methods doesn't show that they're right.", "quantities": [{"quantity": "the largest rise on the whole way from the reactants to the products, any desorption included, in eV", "methods_and_checks": ["Plane-wave PAW DFT on slabs in the DFT code, with no zero-point terms. A learned potential proposed the structures, r²SCAN+rVV10 converged them, and any other method is a single point on those. This sort of step missed our check against measurements. Against 10 barriers from the gas to the dissociation of H₂, CH₄ and NH₃ on elemental metals, derived from experiments, r²SCAN+rVV10 was off by 0.34 eV on average (55% of their mean size), and too low in 9. Of 24 differences over 0.3 eV between those cases, r²SCAN+rVV10 had the right sign in 24, and was off by 0.26 eV (35%) on average. Most of the references are for a rigid face, where ours relaxes. That of H₂ on Ru is on the way in from the gas, where ours is a later saddle. No precursor was checked. RPBE has no dispersion term, so can put a state that dispersion binds, as it does a large adsorbed molecule, far too high. The methods' agreement is therefore also counted without it."], "members": [{"member": "SiHMe₃", "note": "No saddle was found.", "r²SCAN+rVV10": 0.0}, {"member": "SiH₄", "note": "No saddle was found. Its own record lists a doubt.", "r²SCAN+rVV10": 0.0}]}]}